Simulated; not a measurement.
{"property": "binding of a point defect to a dislocation", "host": "ZnTe", "host_structure": "zinc-blende", "dislocation": "30° Shockley partial", "burgers_vector": "1/6⟨112⟩, 2.50 Å long", "line": "⟨110⟩", "glide_plane": "{111}", "core": "Te core", "form": "a bonding that the learned potential proposed", "defect": "interstitial Cl", "series": ["Interstitials at the 30° Shockley partial (Te core) in ZnTe, by defect", "Interstitial Cl at the dislocations of ZnTe, by dislocation"], "definition": "The defect's energy in the perfect crystal less that at its best place found at the core, each over the same cell without it, so that a positive value means attraction. The defect is defined by the atoms added and removed, and may take any shape. The main value has the Fermi level at the middle of each method's own gap, and on each side the charge that HSE06 makes stable there, among those found. The cores' own bands keep their filling.", "cell": "A periodic cell of 576 atoms, 17.3 Å long along the line, has two straight dislocations of opposite sign, joined by a ribbon of intrinsic stacking fault. Each lies 21 Å from the nearest other, and the cell was strained to cancel its mean stress, except along the line. The two cores are chemically unlike, and can carry opposite charges, which shifts each one's electrostatic potential. One dislocation takes the defect.", "method": "Plane-wave PAW DFT in our DFT code, at 0 K, with no vibrations or spin–orbit coupling. Every run has a cutoff of 330 eV (the middle of its fade, and below the program's default for many elements), with our DFT code's larger frozen core for Te, and Gaussian smearing of 0.01 eV. r²SCAN relaxed the structures, at its own lattice. The values in HSE06 and a dielectric-dependent r²SCAN hybrid (12.7% exact exchange, which is 1/ε∞ in r²SCAN) are single points on those. Each supercell's energy follows our DFT code's search for lower electronic states, magnetic ones included. The reference is a perfect supercell of 576 atoms with the same length along the line. Forces are under 0.02 eV/Å, at the k-point (¼, ¼, ¼). Charged cells have Kumagai and Oba's correction, with r²SCAN's static permittivity (a mean of 10.5), and the two cells are aligned by the potential at the atoms farthest from the cores. A charge counts only where our own test finds its carriers bound to the defect, and not spread through the cell or along a core. A carrier that only a hybrid's own relaxation would trap is missed.", "search": "At the core the learned potential PET-MAD made 96 relaxations, from unlike hollows and other places and from random leaps. At each charge of the main search another learned potential relaxed 76 starts. DFT relaxed 30 structures: the lowest of those, and at other charges its own lowest and some with a bond opened. The perfect crystal was searched likewise, with 11 in DFT.", "known_errors": "This kind of calculation missed its small check against measurements. In Si, r²SCAN binds neutral O 44% and neutral B 90% more strongly than measured, and neutral Au 53% more weakly, though measurements average over sites. A weaker check of sites, mostly against images of nitride alloys, passed with 9 of 10: in eight cases in GaN, AlN and diamond (four from one experiment) r²SCAN puts the solute on the observed side of the core, as its size alone would, and in GaN it picks the dislocation that gathers more Al, but not the one that gathers more Mg. Binding energies in other hosts, and the charge levels, are unchecked. In 15 repeats, a cell with 1.8 times the atoms changed r²SCAN's binding by 0.025 eV (3%) on average, and by up to 0.08 eV (20%) for a charged dopant in GaAs. In 5, a longer line changed it by 0.016 eV (1%) on average. In 29 random cases, two searches from different seeds, one twice as wide and neither with exchanges of atoms, gave main values within 0.05 eV in 25. For a vacancy and an interstitial in SiC they differed by 0.6 and 0.7 eV (19 and 66%). In 6 cases the energy at some charge differed by over 0.1 eV, so the other charges and the levels are less sure. On 67 bindings in 14 semiconductors, r²SCAN in VASP differed by 0.024 eV (2%) on average, and at most by 0.18 eV (43%), for Cu in InP. That leaves out five in which VASP ended in another spin state, and those in which it gave no value. In 58 tests of r²SCAN, PBEsol and RPBE on small cells, these settings gave forces within 0.5% of those at 600 eV with the default cores.", "doubts": ["A charged defect's binding here includes the electrostatic potential of a charged line, which depends on the distance to the other core, and in a real crystal on its screening.", "Some of these results are doubtful; see the notes after them."], "charge": {"at_the_core": 1, "in_the_perfect_crystal": -1}, "binding_energy_eV": {"r²SCAN": 1.62, "HSE06": 1.79, "dielectric-dependent r²SCAN hybrid": 1.63}, "agreement": "All find attraction. They span 0.17 eV, or 10% of their mean size.", "by_charge": {"+3": {"r²SCAN at the core": "1 Zn + 2 Te at 2.51–3.08 Å, 0.0 μB, but not stable while the clean core is neutral, so the core itself may hold these carriers", "r²SCAN in the perfect crystal": "not calculated"}, "+2": {"r²SCAN at the core": "1 Zn + 1 Te at 2.36–2.80 Å, 1.0 μB, but not stable while the clean core is neutral, so the core itself may hold these carriers", "r²SCAN in the perfect crystal": "not calculated"}, "+1": {"r²SCAN at the core": "1 Zn + 1 Te at 2.33–2.86 Å, 0.0 μB", "r²SCAN in the perfect crystal": "1 Zn + 1 Te at 2.37–2.46 Å, 0.0 μB", "binding_eV": {"r²SCAN": 2.34, "HSE06": 2.43}}, "0": {"r²SCAN at the core": "2 Zn at 2.44 Å, 1.0 μB", "r²SCAN in the perfect crystal": "2 Zn + 1 Te at 2.27–2.83 Å, 1.0 μB", "binding_eV": {"r²SCAN": 1.42}}, "−1": {"r²SCAN at the core": "3 Zn at 2.45–2.73 Å, 0.0 μB", "r²SCAN in the perfect crystal": "4 Zn at 2.54–2.55 Å, 0.0 μB", "binding_eV": {"r²SCAN": 0.41, "HSE06": 0.35}}, "−2": {"r²SCAN at the core": "changes the other dislocation's bonds, probably by passing carriers to it", "r²SCAN in the perfect crystal": "not calculated"}, "−3": {"r²SCAN at the core": "changes the other dislocation's bonds, probably by passing carriers to it", "r²SCAN in the perfect crystal": "not calculated"}}, "charge_levels": {"about": "Transitions between the charges that count, in eV above the perfect crystal's valence edge, so with no shallow, hydrogen-like ones. HSE06 has only the charges that r²SCAN makes stable, or nearly so, in or near its gap, at the core or in the crystal. The core's are given only within the window in which the clean core stays neutral, as judged by the clean array's bands and by opening or forming a bond to trap two carriers, with like trials of one. Here it's narrowed by a deeper trap, which separate runs found by relaxing a guest's charged form without the guest.", "r²SCAN": {"crystal's_gap": 1.8, "in_the_perfect_crystal": {"+1/−1": 0.54}, "window": [0.48, 1.64], "at_the_core": {"+1/−1": 1.5}, "binding_eV_with_the_Fermi_level_at_the_window's_ends": [2.34, 0.41]}, "HSE06": {"crystal's_gap": 2.24, "in_the_perfect_crystal": {"+1/−1": 0.8}, "window": [0.8, 2.08], "at_the_core": {"+1/−1": 1.84}, "binding_eV_with_the_Fermi_level_at_the_window's_ends": [2.43, 0.35]}}, "by_place": {"about": "r²SCAN's binding at each unlike place that it relaxed, with the charge −1 there and in the perfect crystal. It leaves out 3 where the defect didn't hold that charge or the other dislocation changed, which may be lower.", "columns": ["x from the core's middle (Å)", "y", "the clean site's volume (% over the crystal's)", "nearest atoms", "binding (eV)"], "rows": [[-2.2, 1.4, 0.9, "3 Zn at 2.45–2.73 Å", 0.41], [-2.3, 2.0, 0.9, "2 Zn at 2.34–2.41 Å", 0.41], [1.6, 1.3, 2.9, "3 Zn at 2.49–2.54 Å", 0.27]]}, "structures_in_r²SCAN": {"about": "Of the main states. Atoms are given in Å from the guest, with z along the line, and at the core y normal to {111}. The crystal's nearest neighbours are 2.65 Å apart. An interstitial's clean site is the six nearest atoms of the clean cell. A Löwdin charge depends on its basis, and suits only a comparison of the two places.", "clean_core": {"period_ang": 8.65, "in_8.65_ang_of_line": {"rings_of_3_4_5_or_7_atoms": {"4": 1}, "atoms_without_their_four_usual_neighbours": {"Te bonded to 3 Zn": 2}}, "shortest_and_longest_bonds_ang": {"Zn–Te": [2.56, 2.75]}, "least_and_greatest_bond_angle_deg": [84, 134]}, "at_the_core": {"ang_from_the_core's_middle": 1.9, "side": "level with its middle", "clean_site's_Voronoi_volume_percent_over_the_crystal's": 0.6, "electron's_potential_energy_at_the_clean_site_over_the_far_atoms'_eV": 0.56, "nearest_atoms": "1 Zn + 1 Te at 2.33–2.86 Å", "host_atoms_that_moved_over_0.3_bonds": 4, "Lowdin_charge_e": -0.59, "moment_added_to_the_cell_muB": 0.0, "charge_correction_eV": 0.06, "atoms": ["Cl 0.00 0.00 0.00", "Zn 2.07 0.63 0.87", "Te -0.37 -0.42 2.81", "Zn -2.33 0.57 -2.21", "Zn -0.31 -2.95 1.88", "Zn -2.72 0.56 2.25", "Te -0.36 -0.43 -3.55", "Te 3.42 -0.30 -1.16", "Te -3.71 -0.29 -0.07", "Te 1.75 3.25 0.67", "Te 0.90 -3.68 -0.46", "Zn 2.01 0.53 -3.26", "Zn -0.26 -2.87 -2.70", "Te -2.15 3.21 -1.83", "Zn 0.41 4.03 -1.56", "Zn 3.40 -2.92 -0.82", "Te 3.29 -0.32 3.16", "Te -2.22 3.20 2.48"]}, "in_the_perfect_crystal": {"nearest_atoms": "4 Zn at 2.54–2.55 Å", "host_atoms_that_moved_over_0.3_bonds": 0, "Lowdin_charge_e": -0.68, "moment_added_to_the_cell_muB": 0.0, "charge_correction_eV": 0.07, "atoms": ["Cl 0.00 0.00 0.00", "Zn 1.20 -0.85 -2.07", "Zn -2.40 -0.85 0.00", "Zn 0.00 2.55 0.00", "Zn 1.20 -0.85 2.08", "Te 1.33 1.88 -2.29", "Te -1.33 -1.88 -2.29", "Te 1.33 1.88 2.29", "Te -1.33 -1.88 2.30", "Te 2.65 -1.88 0.00", "Te -2.65 1.88 0.00"]}}, "notes_on_the_results": {"doubts": ["Atoms over two bonds from the defect moved by up to 1.4 Å, so the core has shifted or been rebuilt, and the value holds for one defect in each 17 Å of line."]}, "run_times": ["r²SCAN relaxation of the host alone in the dipole's cell, with a search for lower electronic states, in our DFT code (576 atoms): 57 s on one H100.", "a search of a defect's sites and shapes, with the learned potential PET-MAD, 2 runs (576 atoms): 325 to 510 s each on 16 vCPUs (AMD EPYC 9755).", "r²SCAN relaxation of the defect in the dipole's cell, with a search for lower electronic states, in our DFT code, 30 runs (577 atoms): 63 to 388 s each on one H100.", "relaxations with a learned potential, and not DFT, 12 runs (577 atoms): 5 to 29 s each on one shared H100.", "r²SCAN relaxation of the host after the guest has left, in the dipole's cell, with a search for lower electronic states, in our DFT code, 9 runs (576 atoms): 63 to 92 s each on one H100.", "HSE06 single point of the defect in the dipole's cell, with a search for lower electronic states, in our DFT code, 4 runs (577 atoms): 138 to 142 s each on one H100.", "HSE06 single point of the host alone in the dipole's cell, with a search for lower electronic states, in our DFT code (576 atoms): 124 s on one H100.", "r²SCAN relaxation of carriers that the clean core traps, in the dipole's cell, with a search for lower electronic states, in our DFT code, 7 runs (576 atoms): 152 to 400 s each on one H100.", "HSE06 single point of carriers that the clean core traps, in the dipole's cell, with a search for lower electronic states, in our DFT code, 2 runs (576 atoms): 153 to 161 s each on one H100.", "dielectric-dependent r²SCAN hybrid single point of the defect in the dipole's cell, with a search for lower electronic states, in our DFT code (577 atoms): 190 s on one H100.", "dielectric-dependent r²SCAN hybrid single point of the host alone in the dipole's cell, with a search for lower electronic states, in our DFT code (576 atoms): 190 s on one H100.", "r²SCAN relaxation of the host alone in the perfect supercell, with a search for lower electronic states, in our DFT code (576 atoms): 49 s on one H100.", "r²SCAN relaxation of the defect in the perfect supercell, with a search for lower electronic states, in our DFT code, 11 runs (577 atoms): 53 to 132 s each on one H100.", "HSE06 single point of the defect in the perfect supercell, with a search for lower electronic states, in our DFT code, 2 runs (577 atoms): 134 to 141 s each on one H100.", "HSE06 single point of the host alone in the perfect supercell, with a search for lower electronic states, in our DFT code (576 atoms): 127 s on one H100.", "dielectric-dependent r²SCAN hybrid single point of the defect in the perfect supercell, with a search for lower electronic states, in our DFT code (577 atoms): 184 s on one H100.", "dielectric-dependent r²SCAN hybrid single point of the host alone in the perfect supercell, with a search for lower electronic states, in our DFT code (576 atoms): 191 s on one H100."]}